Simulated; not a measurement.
{"formula": "MgHf2O5", "space_group": "Cmcm", "property": "band gap under pressure", "method": {"name": "r²SCAN, from cells of slightly less and more volume with the shape and atoms relaxed, at 0 K", "program": "dft", "known_error": "In our tests of r²SCAN on nine mostly stiff crystals without moments, the gap's dE/d ln V was on average 1.0 eV from the measured one and its dE/dP 7 meV per GPa, though a soft crystal's error per GPa can be many times that."}, "notes": ["The slopes leave out spin–orbit coupling, which can change them.", "The remaining notes are on the crystal's structure and ground state.", "The gap in r²SCAN is typically 20 to 30% too narrow, by our tests."], "caution": "Some of these results are doubtful; see the notes after them.", "values": {"gap_slope_with_pressure_meV_per_GPa": null, "gap_slope_with_log_volume_eV": null, "least_direct_gap_slope_with_log_volume_eV": null, "hydrostatic_bulk_modulus_GPa": 160}, "structure": {"cell": {"a": 3.953, "b": 10.297, "c": 10.407}, "sites": [["Mg", "4c", 0, 0.1854, 0.25], ["Hf", "8f", 0, 0.1369, 0.5684], ["O", "4c", 0, 0.7717, 0.25], ["O", "8f", 0, 0.0491, 0.1136], ["O", "8f", 0, 0.3063, 0.0672]], "relaxed_in": "r²SCAN", "starting_structure": "a guess, made by putting other elements into another crystal's structure, and relaxing or resizing it with learned potentials"}, "ground_state": {"method": "r²SCAN", "program": "dft", "energy_above_hull_meV_per_atom": 42, "band_gap_eV": 5.42, "band_gap_with_spin_orbit_eV": 5.41, "magnetic_order": "none"}, "notes_on_the_results": {"notes": ["With 2% less and more volume (steps of 0.02 in ln V), and the shape and atoms relaxed, the pressure changes by +3.32 and −3.07 GPa, which is a bulk modulus of 160 GPa. Each 1% of volume changes a by 0.28%, b by 0.30% and c by 0.42%.", "The r²SCAN gap changes by +54 meV when squeezed and by −62 meV when stretched. Those make no single slope. The squeezed side alone gives a dE/d ln V of −2.68 eV and the stretched side −3.11, and neither counts as a result.", "The least direct gap changes by +54 meV when squeezed and by −62 meV when stretched. Those make no single slope. The squeezed side alone gives a dE/d ln V of −2.68 eV and the stretched side −3.11, and neither counts as a result."]}, "run_times": {"this_property": ["r²SCAN relaxation in a fixed cell, 6 runs (16 atoms, 180 k-points): from 11 s (3 steps) to 21 s (5 steps) on 16 vCPUs (AMD EPYC), summing to 87 s.", "r²SCAN single point with band energies, 3 runs (16 atoms, 48 k-points, bands at 31 k-points): 9 to 14 s each on 4 vCPUs (AMD EPYC), summing to 32 s.", "Together these used 25 vCPU-minutes."]}}